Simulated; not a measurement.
{"material": "WIr₃ on CdS(000-1)", "family": "metallic compounds on III–V and II–VI semiconductors", "design": {"semiconductor": "CdS", "face": "(000-1)", "contact": "WIr3"}, "name": "WIr₃ on CdS(000-1)", "semiconductor": "CdS", "semiconductor_face": "(000-1)", "contact": "WIr3", "contact_structure": "relaxed from COD 1538094", "contact_space_group": "P6_3/mmc", "spin": "none, so any magnetic order is left out", "terminating_element": null, "segregated_element": null, "method": "Periodic cells of alternating semiconductor and contact, each with two interfaces and its own orientation of the contact, which takes the strain. The learned potential PET-MAD chose each cell's endings and arrangement. Our DFT code then relaxed all but the semiconductor's middle in r²SCAN (PAW, 480 eV). A barrier joins r²SCAN's Fermi level to the bulk's HSE06 band edges through the electrostatic potential in that middle, with spin–orbit coupling in the valence edge. It is the named face's, and the interface energy is the mean of that face's and the opposite one's. The interface energy is against the bulk semiconductor and the strained contact, whose strain energy is the learned potential's, at the chemical potentials given, which are in the middle of any range that is left free, and against the pure element for any added atoms. That with no reservoir has each cell at the potentials that favour it least, of those that the two crystals allow. A relaxation has settled once its forces are under 0.12 eV/Å and the next step promises under 0.03 eV, or once they are under 0.35 eV/Å and two steps have gained under 0.03 eV.", "check_against_measurements": {"summary": "This method failed its comparison with measurements on such contacts. Against 47 published barriers of cleanly laid contacts on III–V crystals, nearly all pure metals and two on an antimony-covered face, it was 0.30 eV off (root mean square), and 0.19 eV too low on average. The difference between two contacts on one crystal was 0.22 eV off, which is worse than the 0.17 eV of predicting none, though the difference between two semiconductors under one metal did beat that. These compounds, the ordered alloys and interface energies are unchecked. So these values are this method's, and aren't known to be a real contact's.", "properties": {}}, "notes": ["with one cell, the barrier is that of the arrangement found, and another search could give a different one", "on this polar face the barrier is rough, as the potential's slope in the semiconductor's middle is followed in a straight line to the face", "every interface is clean and at 0 K; the search lets the outer 3 to 4 Å of each crystal mix, which for a reactive metal can take up most or all of the contact, as that may be only 11 Å thick", "the search is short and can miss the lowest arrangement, and the barriers have no image lowering or band bending", "the k-mesh is shifted to leave out the zone's centre, so states at a band's very edge aren't sampled; a negative barrier means that the Fermi level lies in the band, and its size is rough", "VASP supplied the band edges' small steps from the k-mesh to the true extrema, and the spin–orbit shift", "the search could add or remove outer atoms, so the element that meets the contact needn't be the one that usually ends this face", "the comparison with measurements above has no II–VI crystal; in a separate one, electron barriers on ZnS, ZnTe and CdTe were nearly 0.4 eV too low"], "caution": "Some of these results are doubtful; see the notes after them.", "electron_barrier_eV": 0.16, "hole_barrier_eV": 2.01, "hse06_band_gap_eV": 2.16, "interface_energy_J_per_m2": 1.4, "interface_energy_with_no_reservoir_J_per_m2": 1.83, "values_are": "means over the cells", "cells_without_a_result": 0, "barrier_standard_error_eV": 0.14, "barrier_standard_error_is": "from the 0.14 eV by which such a contact's cells usually scatter", "chemical_potentials_against_the_elements_eV": {"Cd": -0.81, "S": -0.81, "W": -0.73, "Ir": -0.24}, "cells": [{"contact_face": "(0001)", "contact_strains_percent": [0.1, 0.1], "area_angstrom2": 105.4, "formula": "Cd48Ir72S55W24", "electron_barrier_eV": 0.16, "hole_barrier_eV": 2.01, "interface_energy_J_per_m2": 1.4, "rough_electron_barrier_at_the_opposite_face_eV": -0.26, "k_mesh": [4, 4, 1], "largest_force_eV_per_angstrom": 0.091, "relaxation_settled": true, "thickest_mixed_layer_angstrom": 0.0, "contact_atoms": 96, "contact_atoms_over_3.6_angstrom_from_the_semiconductors": 64, "structure_from_the_learned_potential": {"lattice_angstrom": [[8.341, 7.223, 0.0], [-10.426, 3.612, 0.0], [-3.531, -2.995, 37.812]], "species": ["W", "W", "W", "W", "Ir", "Ir", "Ir", "Ir", "Ir", "Ir", "Ir", "Ir", "Ir", "Ir", "Ir", "Ir", "Ir", "Ir", "Ir", "Ir", "Ir", "Ir", "Ir", "Ir", "W", "W", "W", "W", "Ir", "Ir", "Ir", "Ir", "S", "S", "S", "S", "S", "S", "S", "S", "Cd", "Cd", "Cd", "Cd", "Cd", "Cd", "Cd", "S", "S", "S", "S", "S", "S", "S", "Cd", "Cd", "Cd", "Cd", "Cd", "Cd", "Cd", "S", "S", "S", "S", "S", "S", "S", "Cd", "Cd", "Cd", "Cd", "Cd", "Cd", "Cd", "S", "S", "S", "S", "S", "S", "S", "Cd", "Cd", "Cd", "Cd", "Cd", "Cd", "Cd", "S", "S", "S", "S", "S", "S", "S", "Cd", "Cd", "Cd", "Cd", "Cd", "Cd", "Cd", "S", "S", "S", "S", "S", "S", "S", "Cd", "Cd", "Cd", "Cd", "Cd", "Cd", "Cd", "S", "S", "S", "S", "S", "S", "S", "Cd", "Cd", "Cd", "Cd", "Cd", "Cd", "S", "S", "S", "S", "S", "Ir", "W", "Ir", "Ir", "W", "Ir", "Ir", "Ir", "Ir", "Ir", "W", "Ir", "Ir", "W", "Ir", "Ir", "Ir", "Ir", "Ir", "Ir", "Ir", "Ir", "Ir", "W", "Ir", "Ir", "Ir", "Ir", "Ir", "W", "W", "W", "Ir", "Ir", "Ir", "Ir", "Ir", "Ir", "Ir", "Ir", "Ir", "Ir", "Ir", "Ir", "W", "W", "W", "W", "Ir", "Ir", "Ir", "Ir", "Ir", "Ir", "Ir", "Ir", "Ir", "Ir", "Ir", "Ir", "W", "W", "W", "W"], "cartesian_positions_angstrom": [[0.642, 2.615, -15.308], [-4.543, 4.447, -15.304], [4.814, 6.225, -15.309], [-0.37, 8.058, -15.305], [2.194, 7.137, -15.305], [-5.07, 7.174, -15.299], [-9.248, 3.562, -15.287], [-1.984, 3.529, -15.292], [2.748, 4.439, -15.298], [-2.477, 6.237, -15.29], [-6.658, 2.625, -15.284], [-1.432, 0.835, -15.289], [0.119, 5.363, -15.264], [-3.023, 8.97, -15.25], [-7.193, 5.361, -15.247], [-4.061, 1.753, -15.239], [1.152, 4.088, -13.186], [-6.061, 4.145, -13.178], [-1.888, 7.762, -13.173], [5.33, 7.677, -13.173], [3.25, 5.897, -13.172], [-3.984, 5.941, -13.164], [0.176, 9.547, -13.15], [-0.92, 2.283, -13.156], [-2.519, 10.459, -13.071], [-6.672, 6.847, -13.074], [-1.417, 5.083, -13.071], [2.74, 8.674, -13.049], [0.674, 6.842, -13.031], [-4.534, 8.638, -12.989], [-3.511, 3.212, -12.986], [-8.709, 5.035, -12.983], [-5.008, 6.931, -11.356], [-1.787, 3.481, -11.372], [2.504, 7.048, -11.305], [-9.231, 3.375, -11.346], [2.128, 3.101, -11.336], [-0.984, 6.68, -11.319], [-5.222, 3.044, -11.303], [6.265, 6.638, -11.283], [4.162, 7.243, -9.1], [-2.069, 10.827, -8.879], [0.016, 7.212, -8.875], [-2.06, 3.598, -8.745], [-4.209, 7.272, -8.823], [-6.184, 3.576, -8.804], [2.132, 3.567, -8.724], [-2.097, 1.165, -8.108], [-2.094, 8.42, -8.101], [4.154, 4.895, -8.082], [2.086, 8.399, -8.069], [-4.13, 4.853, -8.072], [-8.282, 4.756, -8.059], [0.047, 4.802, -8.071], [-8.341, 4.816, -5.5], [4.17, 4.816, -5.5], [-4.17, 4.816, -5.5], [-2.085, 8.427, -5.5], [-2.085, 1.204, -5.5], [0.0, 4.816, -5.5], [2.085, 8.427, -5.5], [-6.256, 3.612, -4.666], [-4.17, 7.223, -4.666], [-2.085, 3.612, -4.666], [0.0, 7.223, -4.666], [0.0, 0.0, -4.666], [2.085, 3.612, -4.666], [4.17, 7.223, -4.666], [-6.256, 3.612, -2.112], [-4.17, 7.223, -2.112], [-2.085, 3.612, -2.112], [0.0, 7.223, -2.112], [0.0, 0.0, -2.112], [2.085, 3.612, -2.112], [4.17, 7.223, -2.112], [-8.341, 4.816, -1.277], [4.17, 4.816, -1.277], [-4.17, 4.816, -1.277], [-2.085, 8.427, -1.277], [-2.085, 1.204, -1.277], [0.0, 4.816, -1.277], [2.085, 8.427, -1.277], [-8.341, 4.816, 1.277], [4.17, 4.816, 1.277], [-4.17, 4.816, 1.277], [-2.085, 8.427, 1.277], [-2.085, 1.204, 1.277], [0.0, 4.816, 1.277], [2.085, 8.427, 1.277], [-6.256, 3.612, 2.112], [-4.17, 7.223, 2.112], [-2.085, 3.612, 2.112], [0.0, 7.223, 2.112], [0.0, 0.0, 2.112], [2.085, 3.612, 2.112], [4.17, 7.223, 2.112], [-6.256, 3.612, 4.666], [-4.17, 7.223, 4.666], [-2.085, 3.612, 4.666], [0.0, 7.223, 4.666], [0.0, 0.0, 4.666], [2.085, 3.612, 4.666], [4.17, 7.223, 4.666], [-8.341, 4.816, 5.5], [4.17, 4.816, 5.5], [-4.17, 4.816, 5.5], [-2.085, 8.427, 5.5], [-2.085, 1.204, 5.5], [0.0, 4.816, 5.5], [2.085, 8.427, 5.5], [4.198, 4.818, 7.995], [-4.159, 4.835, 7.995], [-1.887, 8.294, 8.003], [-2.181, 1.218, 8.05], [1.997, 8.428, 8.068], [0.05, 4.891, 8.086], [-8.361, 4.822, 8.056], [-4.109, 7.265, 8.866], [-2.083, 3.628, 8.894], [-6.248, 3.687, 8.908], [4.096, 7.189, 8.934], [2.167, 3.595, 8.931], [0.067, 7.191, 9.033], [-2.167, 10.762, 8.741], [-2.768, 10.201, 11.043], [3.077, 3.578, 11.285], [-2.764, 4.14, 11.261], [-5.891, 4.459, 11.289], [-4.1, 6.835, 11.303], [3.636, 6.495, 11.304], [0.9, 1.598, 11.917], [1.877, 8.929, 11.938], [0.201, 4.685, 11.93], [-2.531, 1.12, 11.939], [-1.243, 8.196, 11.977], [-6.535, 5.958, 13.654], [1.258, 3.283, 13.635], [-0.794, 1.46, 13.622], [3.356, 5.07, 13.656], [0.287, 8.676, 13.715], [-4.498, 7.793, 13.775], [-3.412, 2.413, 13.717], [-1.328, 4.222, 13.704], [-2.394, 9.533, 13.668], [-5.998, 3.212, 13.746], [5.446, 6.792, 13.766], [-8.645, 4.125, 13.754], [-1.913, 6.854, 13.748], [-3.949, 5.091, 13.749], [2.859, 7.795, 13.756], [0.71, 5.981, 13.782], [-0.265, 2.927, 15.818], [-5.506, 4.758, 15.886], [-8.069, 5.658, 15.876], [-2.348, 1.142, 15.862], [-2.887, 3.852, 15.872], [3.891, 6.557, 15.892], [-7.578, 2.947, 15.902], [-6.036, 7.46, 15.852], [1.824, 4.77, 15.883], [-3.403, 6.55, 15.918], [1.284, 7.476, 15.907], [-3.897, 9.286, 15.913], [-1.33, 8.365, 15.945], [-10.182, 3.836, 15.883], [-0.813, 5.677, 15.914], [-4.95, 2.052, 15.922], [2.855, 7.764, 18.116], [-2.361, 9.574, 18.122], [-1.312, 4.142, 18.082], [-6.53, 5.96, 18.103], [-3.398, 2.348, 18.102], [-8.615, 4.159, 18.101], [0.768, 5.959, 18.112], [-4.455, 7.767, 18.102], [-6.006, 3.253, 18.114], [-0.794, 1.45, 18.089], [-1.844, 6.86, 18.129], [3.372, 5.057, 18.106], [-3.929, 5.056, 18.122], [1.294, 3.255, 18.078], [0.24, 8.669, 18.121], [5.462, 6.868, 18.115], [-3.405, 6.568, 20.311], [1.803, 4.757, 20.313], [-7.569, 2.957, 20.306], [-2.36, 1.148, 20.309], [-2.881, 3.848, 20.303], [-8.087, 5.667, 20.302], [1.283, 7.456, 20.316], [-3.917, 9.277, 20.311], [-5.493, 4.765, 20.319], [-0.278, 2.948, 20.294], [-1.324, 8.375, 20.328], [3.888, 6.559, 20.311], [-4.963, 2.042, 20.32], [-10.169, 3.857, 20.316], [-0.794, 5.651, 20.323], [-6.004, 7.466, 20.316]]}, "structure_relaxed_in_r2scan": {"lattice_angstrom": [[8.341, 7.223, 0.0], [-10.426, 3.612, 0.0], [-3.494, -2.983, 37.77]], "species": ["W", "W", "W", "W", "Ir", "Ir", "Ir", "Ir", "Ir", "Ir", "Ir", "Ir", "Ir", "Ir", "Ir", "Ir", "Ir", "Ir", "Ir", "Ir", "Ir", "Ir", "Ir", "Ir", "W", "W", "W", "W", "Ir", "Ir", "Ir", "Ir", "S", "S", "S", "S", "S", "S", "S", "S", "Cd", "Cd", "Cd", "Cd", "Cd", "Cd", "Cd", "S", "S", "S", "S", "S", "S", "S", "Cd", "Cd", "Cd", "Cd", "Cd", "Cd", "Cd", "S", "S", "S", "S", "S", "S", "S", "Cd", "Cd", "Cd", "Cd", "Cd", "Cd", "Cd", "S", "S", "S", "S", "S", "S", "S", "Cd", "Cd", "Cd", "Cd", "Cd", "Cd", "Cd", "S", "S", "S", "S", "S", "S", "S", "Cd", "Cd", "Cd", "Cd", "Cd", "Cd", "Cd", "S", "S", "S", "S", "S", "S", "S", "Cd", "Cd", "Cd", "Cd", "Cd", "Cd", "Cd", "S", "S", "S", "S", "S", "S", "S", "Cd", "Cd", "Cd", "Cd", "Cd", "Cd", "S", "S", "S", "S", "S", "Ir", "W", "Ir", "Ir", "W", "Ir", "Ir", "Ir", "Ir", "Ir", "W", "Ir", "Ir", "W", "Ir", "Ir", "Ir", "Ir", "Ir", "Ir", "Ir", "Ir", "Ir", "W", "Ir", "Ir", "Ir", "Ir", "Ir", "W", "W", "W", "Ir", "Ir", "Ir", "Ir", "Ir", "Ir", "Ir", "Ir", "Ir", "Ir", "Ir", "Ir", "W", "W", "W", "W", "Ir", "Ir", "Ir", "Ir", "Ir", "Ir", "Ir", "Ir", "Ir", "Ir", "Ir", "Ir", "W", "W", "W", "W"], "cartesian_positions_angstrom": [[0.609, 2.605, -15.266], [-4.573, 4.425, -15.252], [4.766, 6.204, -15.26], [-0.409, 8.065, -15.294], [2.162, 7.119, -15.311], [-5.114, 7.157, -15.294], [-9.286, 3.542, -15.291], [-2.027, 3.513, -15.28], [2.718, 4.443, -15.271], [-2.531, 6.218, -15.29], [-6.714, 2.615, -15.298], [-1.457, 0.836, -15.292], [0.073, 5.313, -15.3], [-3.064, 8.958, -15.242], [-7.226, 5.351, -15.235], [-4.116, 1.742, -15.204], [1.117, 4.125, -13.185], [-6.125, 4.139, -13.168], [-1.931, 7.743, -13.188], [5.307, 7.68, -13.183], [3.168, 5.96, -13.132], [-4.022, 5.926, -13.159], [0.174, 9.5, -13.14], [-0.95, 2.272, -13.157], [-2.584, 10.46, -13.064], [-6.735, 6.847, -13.052], [-1.452, 5.096, -13.042], [2.663, 8.616, -12.905], [0.569, 6.846, -13.202], [-4.562, 8.649, -12.981], [-3.584, 3.19, -12.975], [-8.733, 5.052, -12.976], [-5.006, 6.962, -11.362], [-1.842, 3.443, -11.373], [2.7, 7.002, -11.065], [-9.236, 3.375, -11.376], [2.04, 3.113, -11.337], [-0.916, 6.725, -11.345], [-5.272, 3.098, -11.294], [6.232, 6.629, -11.306], [4.265, 7.265, -9.105], [-2.024, 10.804, -8.928], [0.158, 7.226, -8.995], [-2.022, 3.618, -8.784], [-4.15, 7.307, -8.86], [-6.144, 3.598, -8.766], [2.168, 3.605, -8.74], [-2.024, 1.18, -8.087], [-2.01, 8.402, -8.099], [4.205, 4.888, -8.041], [2.139, 8.437, -8.013], [-4.085, 4.88, -8.057], [-8.26, 4.781, -8.052], [0.074, 4.83, -8.057], [-8.341, 4.816, -5.5], [4.17, 4.816, -5.5], [-4.17, 4.816, -5.5], [-2.085, 8.427, -5.5], [-2.085, 1.204, -5.5], [0.0, 4.816, -5.5], [2.085, 8.427, -5.5], [-6.256, 3.612, -4.666], [-4.17, 7.223, -4.666], [-2.085, 3.612, -4.666], [0.0, 7.223, -4.666], [0.0, 0.0, -4.666], [2.085, 3.612, -4.666], [4.17, 7.223, -4.666], [-6.256, 3.612, -2.112], [-4.17, 7.223, -2.112], [-2.085, 3.612, -2.112], [0.0, 7.223, -2.112], [0.0, 0.0, -2.112], [2.085, 3.612, -2.112], [4.17, 7.223, -2.112], [-8.341, 4.816, -1.277], [4.17, 4.816, -1.277], [-4.17, 4.816, -1.277], [-2.085, 8.427, -1.277], [-2.085, 1.204, -1.277], [0.0, 4.816, -1.277], [2.085, 8.427, -1.277], [-8.341, 4.816, 1.277], [4.17, 4.816, 1.277], [-4.17, 4.816, 1.277], [-2.085, 8.427, 1.277], [-2.085, 1.204, 1.277], [0.0, 4.816, 1.277], [2.085, 8.427, 1.277], [-6.256, 3.612, 2.112], [-4.17, 7.223, 2.112], [-2.085, 3.612, 2.112], [0.0, 7.223, 2.112], [0.0, 0.0, 2.112], [2.085, 3.612, 2.112], [4.17, 7.223, 2.112], [-6.256, 3.612, 4.666], [-4.17, 7.223, 4.666], [-2.085, 3.612, 4.666], [0.0, 7.223, 4.666], [0.0, 0.0, 4.666], [2.085, 3.612, 4.666], [4.17, 7.223, 4.666], [-8.341, 4.816, 5.5], [4.17, 4.816, 5.5], [-4.17, 4.816, 5.5], [-2.085, 8.427, 5.5], [-2.085, 1.204, 5.5], [0.0, 4.816, 5.5], [2.085, 8.427, 5.5], [4.201, 4.826, 8.004], [-4.142, 4.843, 8.013], [-1.904, 8.295, 8.023], [-2.174, 1.22, 8.071], [1.996, 8.44, 8.087], [0.064, 4.88, 8.115], [-8.335, 4.825, 8.076], [-4.113, 7.272, 8.866], [-2.074, 3.623, 8.908], [-6.226, 3.684, 8.917], [4.093, 7.193, 8.926], [2.188, 3.6, 8.944], [0.064, 7.192, 9.027], [-2.148, 10.765, 8.721], [-2.666, 10.31, 11.086], [3.102, 3.591, 11.332], [-2.787, 4.066, 11.297], [-5.854, 4.51, 11.314], [-3.994, 6.796, 11.331], [3.606, 6.529, 11.322], [0.965, 1.613, 11.944], [1.905, 8.95, 11.952], [0.174, 4.699, 11.957], [-2.527, 1.122, 11.944], [-1.286, 8.203, 11.979], [-6.527, 5.96, 13.706], [1.225, 3.301, 13.671], [-0.765, 1.447, 13.644], [3.374, 5.087, 13.688], [0.29, 8.683, 13.704], [-4.498, 7.783, 13.794], [-3.427, 2.409, 13.725], [-1.31, 4.218, 13.738], [-2.419, 9.524, 13.676], [-6.021, 3.205, 13.764], [5.455, 6.79, 13.761], [-8.622, 4.119, 13.761], [-1.919, 6.853, 13.761], [-3.943, 5.088, 13.714], [2.831, 7.798, 13.773], [0.719, 5.968, 13.8], [-0.267, 2.928, 15.846], [-5.498, 4.757, 15.883], [-8.076, 5.654, 15.909], [-2.35, 1.148, 15.861], [-2.893, 3.852, 15.874], [3.895, 6.563, 15.897], [-7.588, 2.947, 15.918], [-6.053, 7.46, 15.855], [1.823, 4.772, 15.907], [-3.4, 6.56, 15.931], [1.275, 7.469, 15.919], [-3.904, 9.284, 15.916], [-1.333, 8.362, 15.95], [-10.179, 3.83, 15.865], [-0.817, 5.682, 15.905], [-4.956, 2.046, 15.904], [2.842, 7.762, 18.114], [-2.368, 9.572, 18.118], [-1.324, 4.143, 18.071], [-6.529, 5.959, 18.103], [-3.404, 2.343, 18.094], [-8.613, 4.154, 18.105], [0.763, 5.953, 18.115], [-4.461, 7.769, 18.09], [-6.003, 3.255, 18.098], [-0.803, 1.442, 18.087], [-1.853, 6.871, 18.122], [3.359, 5.055, 18.114], [-3.933, 5.052, 18.098], [1.288, 3.254, 18.08], [0.242, 8.664, 18.112], [5.46, 6.866, 18.096], [-3.403, 6.574, 20.277], [1.796, 4.757, 20.32], [-7.56, 2.95, 20.279], [-2.344, 1.141, 20.281], [-2.876, 3.844, 20.271], [-8.084, 5.662, 20.28], [1.28, 7.45, 20.299], [-3.915, 9.276, 20.289], [-5.493, 4.761, 20.306], [-0.277, 2.947, 20.262], [-1.324, 8.378, 20.317], [3.887, 6.562, 20.285], [-4.976, 2.035, 20.299], [-10.18, 3.854, 20.301], [-0.797, 5.652, 20.317], [-6.01, 7.46, 20.299]]}}], "notes_on_the_results": {"notes": ["in cell 1 the two interfaces together are rich in the semiconductor's anions, as the search could choose among a face's endings and add atoms; a real contact with fewer to draw on could have another barrier", "at electron barriers under 0.18 eV the Fermi level is inside r²SCAN's own conduction band, whose electrons may hold the barrier up", "the search could add or remove atoms at the chemical potentials given, as if from a reservoir, and the interface energy includes what that gained; had the two crystals been their only source, with pure elements left over, the same cells would give 1.83 J/m², or less if those elements reacted in turn", "the calculated gap is 0.2 to 0.4 eV narrower than the measured one"]}, "run_times": ["structure search with the learned potential PET-MAD, 3 runs (146 to 216 atoms): 789 to 1,413 s each on 16 vCPUs (AMD EPYC).", "r²SCAN relaxation in our DFT code (199 atoms): 565 s on 16 vCPUs (AMD EPYC).", "r²SCAN single point in our DFT code (199 atoms): 635 s on 60 vCPUs (AMD EPYC)."]}